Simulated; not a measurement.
{"material": "amorphous Si₂N₂O", "defect": "Cu in place of Si", "method": "These results are calculated by density functional theory, in the hybrid HSE06 unless a key names another functional. The film is modelled by 6 periodic cells, with no surface, which were chosen from 32 for a low energy, a wide gap and few dangling bonds. First the learned potential PET-MAD-S 1.6 quenched 1 from the melt at about 60 K/ps, with springs to keep hot anions from pairing; learned NEP potentials quenched 5 from the melt at about 4 K/ps and a chosen density, with springs against gas molecules, and the learned PET-MAD-S 1.6 annealed those. r²SCAN then aged each by keeping whichever of over 100 local disturbances lowered it, and r²SCAN+rVV10 relaxed it to zero stress. Plain r²SCAN then relaxed its atoms once more. Each site is a random Si atom of a cell. The film only relaxes about the defect, and isn't melted or annealed with it, so an impurity that was there during growth may be bonded otherwise. Our plane-wave PAW DFT code relaxed each charge at fixed volume and spin, first in r²SCAN (500 eV) from distorted starts and from the neighbouring charges' structures, and then in HSE06 (450 eV) from the best of those, at the k-point (¼, ¼, ¼), with Γ too for the band edges. Spin–orbit coupling and zero-point motion are left out. Charged cells have Kumagai and Oba's correction, and vertical levels that of Gake et al., both in our own code, with the film's dielectric constants from perturbation theory in r²SCAN, at Γ in one to three of its cells. A carrier that is trapped away from the defect gets a point charge of its own, even in a neutral cell. Where such a neutral has one pair and no spin, the defect's point charge is shifted by the dipole of the ions' moves. With a distant carrier the correction is rough, and can be off by more than the error stated below.", "known_error": "In our tests, mostly on vacancies, H and main-group guests in oxides and nitrides, a site's thermodynamic level in HSE06 moved by 0.05 eV in VASP at the same structures (root mean square), by 0.2 in a cell four times as large, and by 0.2 with 60% more starts, which moved a mean of six sites by 0.1. Most hardly moved, and a few by 1 eV or more. Those starts moved HSE06's vertical levels by 0.4 eV, and formation energies in both HSE06 and r²SCAN by 0.2, apart from two sites in Si₃N₄. Where we compared them, HSE06's gaps of such cells lay from about 1.5 eV under measured ones (SiO₂ and AlN) to about 1 over (Nb₂O₅), so whether a level near an edge is in a real film's gap isn't settled.", "check_against_measurements": "We found no measured level of an identified defect in an amorphous nitride. In HSE06, eleven vertical levels in amorphous oxides were 0.9 eV from measured absorption, photoemission and detrapping energies (root mean square), which misses our bar of 0.6, though an absorption also has the attraction that these leave out. The error in a change was 1.2 eV, against 2.1 for predicting none. HSE06's thermodynamic levels in two silicate glasses failed against redox potentials in melts: under 80% of pairs were in order, and changes were worse than predicting none. A melt compensates each charge and these cells don't, and the errors follow the defect's charge, by about 1 eV for each unit.", "definitions": "A level is the Fermi level at which two relaxed charges are equal in energy, whatever barrier lies between them. A vertical level keeps the atoms of its first charge, and has no attraction between electron and hole. Each method's edges are its own highest filled and lowest empty levels of the same cell with nothing added. They can be tail states, and they and the film's own traps can lie on the miscoordinated atoms that a fast quench leaves. U is the level at which a charge gains an electron less that at which it loses one. It is given only at sites where every carrier is on or beside the defect, and the spin on the Cu changes in both steps with no bond between anions made or broken, so its mean needn't be the difference of the mean levels. A carrier counts as spread if under about half of it lies in a sphere of 15 atoms' volume. So small a cell can't hold a shallow, hydrogen-like state. A state with no unpaired electron is spin-restricted. Some vertical levels' final states were also tried with two unpaired electrons, of parallel or opposed spins, and the lowest that is on or beside the defect counts. Each method has its own state of each charge, which is the lowest that it found before any correction, except that one with a spread carrier has to be 0.7 eV lower to count, and one with a carrier trapped elsewhere 0.5 eV. Charges that weren't tried can be lower, as the film itself can trap further carriers. A bond is any contact within 0.45 Å of the covalent radii's sum that no third atom bridges at over 80°. But two cations, or two anions, that have two N or O neighbours in common count as bonded only if they share a filled orbital near the gap. Formation energies have the Fermi level at the method's own valence edge, and exchange atoms with fcc Cu and Si. They leave out what the glass itself gained, where undoing the defect shows a gain. If the Cu held all the change, its formal valence would be the charge plus 4. An atom's spin or share is that in its Voronoi cell. Where a state lists contacts between the film's cations, two that have an N or O neighbour in common appear only if they share a filled orbital near the gap. A real bond can be missing from that list.", "charges_tried": ["0", "−1", "−2"], "charges_left_out_as_too_large_for_the_cell": ["−3"], "site": "6 of 6", "place_angstrom": [8.03, 3.11, 0.84], "bonds_of_the_Si_that_was_there_in_r2scan": "N at 1.71, N at 1.73, N at 1.76, N at 1.79 Å", "the_host_cells_atoms_by_number_of_bonds_in_r2scan": {"N": {"3": 44}, "O": {"2": 20, "3": 2}, "Si": {"4": 42, "5": 2}}, "structure_before_relaxing_made_from_the_r2scan_host": {"lattice_angstrom": [[10.602, 0.083, -0.054], [0.084, 11.062, -0.032], [-0.054, -0.032, 10.816]], "positions_angstrom": {"N1": [1.18, 4.73, 6.43], "N2": [1.58, 5.72, 3.87], "N3": [7.95, 3.45, 2.6], "N4": [6.39, 2.63, 0.89], "N5": [0.71, 10.54, 4.69], "N6": [7.68, 6.04, 6.36], "N7": [5.09, 1.87, 3.32], "N8": [0.5, 0.35, 10.41], "N9": [1.75, 10.67, 7.6], "N10": [3.73, 3.99, 5.15], "N11": [10.57, 3.55, 3.62], "N12": [10.17, 7.51, 6.52], "N13": [0.47, 1.92, 6.33], "N14": [1.13, 6.64, 10.46], "N15": [5.77, 1.3, 9.47], "N16": [9.42, 2.08, 1.14], "N17": [5.32, 9.5, 9.59], "N18": [10.58, 5.58, 1.64], "N19": [3.13, 9.51, 5.32], "N20": [6.38, 7.42, 2.72], "N21": [7.07, 0.59, 7.64], "N22": [2.62, 10.17, 10.61], "N23": [6.09, 7.38, 8.45], "N24": [8.04, 8.15, 4.47], "N25": [5.72, 9.97, 3.44], "N26": [0.22, 8.9, 9.09], "N27": [7.38, 8.5, 0.16], "N28": [8.34, 10.9, 10.56], "N29": [8.08, 9.09, 7.98], "N30": [3.73, 8.57, 7.42], "N31": [8.54, 4.3, 10.58], "N32": [3.04, 10.73, 2.77], "N33": [9.77, 10.49, 6.89], "N34": [2.86, 6.34, 1.61], "N35": [1.71, 4.02, 0.22], "N36": [4.87, 0.29, 1.04], "N37": [4.46, 8.61, 1.33], "N38": [9.27, 6.07, 4.09], "N39": [8.59, 10.11, 2.65], "N40": [3.58, 7.42, 9.87], "N41": [3.68, 2.65, 10.72], "N42": [8.71, 1.93, 9.42], "N43": [9.44, 1.37, 3.97], "N44": [8.12, 6.32, 1.61], "O45": [0.46, 10.69, 2.09], "O46": [4.87, 2.58, 7.28], "O47": [5.35, 7.4, 5.78], "O48": [2.03, 2.79, 8.4], "O49": [5.41, 4.29, 3.02], "O50": [7.57, 10.56, 5.29], "O51": [3.0, 5.02, 9.05], "O52": [4.33, 0.14, 7.2], "O53": [5.16, 5.25, 7.16], "O54": [7.67, 3.92, 7.96], "O55": [6.46, 3.69, 5.6], "O56": [5.51, 6.3, 0.45], "O57": [1.63, 7.01, 8.02], "O58": [2.65, 6.65, 5.86], "O59": [9.03, 3.58, 5.77], "O60": [1.61, 8.43, 3.27], "O61": [1.81, 1.58, 1.53], "O62": [2.93, 3.52, 2.62], "O63": [3.9, 7.56, 3.81], "O64": [10.26, 3.92, 8.35], "O65": [10.0, 8.79, 0.72], "O66": [9.3, 6.73, 10.06], "Si67": [0.99, 6.46, 6.71], "Si68": [0.83, 3.27, 7.41], "Si69": [1.46, 5.56, 0.87], "Si70": [4.6, 0.22, 2.77], "Si71": [0.49, 0.11, 6.39], "Si72": [4.19, 3.35, 3.59], "Si73": [10.58, 5.25, 3.33], "Si74": [7.97, 6.9, 3.22], "Si75": [5.02, 3.87, 6.34], "Si76": [5.09, 8.48, 2.91], "Si77": [1.33, 10.3, 9.33], "Si78": [4.08, 7.1, 0.64], "Si79": [2.56, 2.9, 1.18], "Si80": [10.09, 2.6, 5.0], "Si81": [8.82, 3.58, 9.04], "Si82": [7.42, 0.81, 9.34], "Si83": [8.55, 9.61, 0.88], "Si84": [2.66, 3.58, 9.68], "Si85": [7.76, 4.31, 6.38], "Si86": [2.15, 9.88, 3.95], "Si87": [10.47, 7.86, 10.28], "Si88": [4.6, 8.18, 8.77], "Si89": [3.24, 10.12, 6.94], "Si90": [9.8, 8.94, 7.67], "Si91": [5.43, 1.14, 7.81], "Si92": [4.38, 9.95, 0.17], "Si93": [2.38, 5.04, 5.22], "Si94": [8.05, 10.49, 6.83], "Si95": [1.72, 11.09, 1.07], "Si96": [9.41, 2.57, 2.75], "Si97": [3.81, 7.97, 5.78], "Si98": [6.9, 8.67, 9.28], "Si99": [6.31, 2.99, 2.57], "Si100": [2.34, 6.48, 9.31], "Si101": [8.84, 7.02, 5.48], "Si102": [10.1, 10.91, 3.35], "Si103": [6.14, 6.57, 6.96], "Si104": [2.43, 7.05, 3.11], "Si105": [5.16, 1.74, 0.12], "Si106": [7.42, 9.69, 3.92], "Si107": [9.22, 5.72, 0.52], "Si108": [6.75, 7.16, 1.07], "Si109": [9.57, 1.02, 10.62], "Cu110": [8.03, 3.11, 0.84]}}, "gap_in_hse06_ev": 4.62, "gap_in_r2scan_ev": 3.67, "levels": [{"charges": "0/−1", "above_valence_edge_in_hse06_ev": 1.17, "below_conduction_edge_in_hse06_ev": 3.44, "above_valence_edge_in_r2scan_ev": 0.8}, {"charges": "−1/−2", "above_valence_edge_in_hse06_ev": 2.49, "below_conduction_edge_in_hse06_ev": 2.13, "above_valence_edge_in_r2scan_ev": 2.16, "notes_on_hse06": ["Here the spin changes on the atoms beside the Cu, and hardly on the Cu itself."]}], "vertical_levels": [{"from_charge": "0", "to_charge": "−1", "above_valence_edge_in_hse06_ev": 2.09, "below_conduction_edge_in_hse06_ev": 2.53}, {"from_charge": "−1", "to_charge": "0", "above_valence_edge_in_hse06_ev": 0.38, "below_conduction_edge_in_hse06_ev": 4.24}, {"from_charge": "−1", "to_charge": "−2", "above_valence_edge_in_hse06_ev": 3.28, "below_conduction_edge_in_hse06_ev": 1.33}, {"from_charge": "−2", "to_charge": "−1", "above_valence_edge_in_hse06_ev": 1.75, "below_conduction_edge_in_hse06_ev": 2.87}], "states_in_hse06": [{"charge": "0", "unpaired_electrons": 1, "carriers": "on or beside the defect", "lowest_of_the_charges_tried_at_fermi_levels": "below 1.17 eV", "formation_energy_in_r2scan_ev": 6.2, "bonds_of_the_added_Cu": "N at 1.86, N at 1.90, N at 1.91, N at 2.01, N at 2.12 Å", "atoms_with_most_spin": [{"atom": "N31", "spin": 0.47, "from_the_added_atom_angstrom": 2.0, "bonds": "Si at 1.67, Si at 1.67, Cu at 2.01 Å"}, {"atom": "Cu110", "spin": 0.29}], "other_minima": [{"uncorrected_energy_over_this_in_hse06_ev": 0.08, "unpaired_electrons": 1, "carriers": "some trapped elsewhere in the film"}, {"uncorrected_energy_over_this_in_hse06_ev": 0.09, "unpaired_electrons": 1}, {"uncorrected_energy_over_this_in_hse06_ev": 0.22, "unpaired_electrons": 3}], "unpaired_electrons_tried_in_either_method": [1, 3], "starts": {"HSE06": 10, "r²SCAN": 19}, "largest_force_ev_per_angstrom": 0.034, "relaxed_positions_of_atoms_that_moved_over_0.15_angstrom": {"N3": [7.88, 3.21, 2.51], "N4": [6.13, 2.8, 0.84], "N16": [9.72, 2.22, 1.09], "N31": [8.67, 4.42, 10.48], "N41": [3.56, 2.57, 10.67], "N42": [8.57, 2.03, 9.61], "Cu110": [7.98, 2.87, 0.65]}}, {"charge": "−1", "unpaired_electrons": 2, "carriers": "on or beside the defect", "lowest_of_the_charges_tried_at_fermi_levels": "above 1.17 eV and below 2.49 eV", "formation_energy_in_r2scan_ev": 7.0, "correction_included_in_hse06_ev": 0.24, "bonds_of_the_added_Cu": "N at 1.83, N at 1.87, N at 2.01, N at 2.12 Å", "atoms_with_most_spin": [{"atom": "Cu110", "spin": 0.75}, {"atom": "N3", "spin": 0.48, "from_the_added_atom_angstrom": 2.1, "bonds": "Si at 1.67, Si at 1.69, Cu at 2.12 Å"}, {"atom": "N16", "spin": 0.24, "from_the_added_atom_angstrom": 2.0, "bonds": "Si at 1.63, Si at 1.66, Cu at 2.01 Å"}, {"atom": "N4", "spin": 0.22, "from_the_added_atom_angstrom": 1.8, "bonds": "Si at 1.66, Si at 1.67, Cu at 1.83 Å"}], "other_minima": [{"uncorrected_energy_over_this_in_hse06_ev": 0.0, "unpaired_electrons": 0}], "unpaired_electrons_tried_in_either_method": [0, 2], "starts": {"HSE06": 2, "r²SCAN": 16}, "largest_force_ev_per_angstrom": 0.017, "relaxed_positions_of_atoms_that_moved_over_0.15_angstrom": {"N3": [7.85, 3.3, 2.8], "N4": [6.15, 2.72, 0.99], "N16": [9.57, 2.14, 1.14], "N31": [8.75, 4.38, 10.47], "Cu110": [7.9, 3.15, 0.68]}}, {"charge": "−2", "unpaired_electrons": 1, "carriers": "on or beside the defect", "lowest_of_the_charges_tried_at_fermi_levels": "above 2.49 eV", "formation_energy_in_r2scan_ev": 9.16, "correction_included_in_hse06_ev": 1.05, "bonds_of_the_added_Cu": "N at 1.91, N at 1.92, N at 2.02, N at 2.07 Å", "atoms_with_most_spin": [{"atom": "Cu110", "spin": 0.61}, {"atom": "N3", "spin": 0.13, "from_the_added_atom_angstrom": 2.1, "bonds": "Si at 1.64, Si at 1.65, Cu at 2.07 Å"}, {"atom": "N16", "spin": 0.11, "from_the_added_atom_angstrom": 2.0, "bonds": "Si at 1.64, Si at 1.65, Cu at 2.02 Å"}], "unpaired_electrons_tried_in_either_method": [1], "starts": {"HSE06": 2, "r²SCAN": 13}, "largest_force_ev_per_angstrom": 0.012, "relaxed_positions_of_atoms_that_moved_over_0.15_angstrom": {"N3": [7.83, 3.21, 2.91], "N4": [6.08, 2.83, 0.98], "N16": [9.65, 2.16, 1.16], "N31": [8.64, 4.42, 10.41], "N41": [3.55, 2.55, 10.63], "O49": [5.36, 4.26, 3.19]}}]}